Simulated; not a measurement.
{"formula": "C14H28N4O18S2V2", "space_group": "P-1", "property": "band gap", "method": {"name": "HSE06, without phonons or spin–orbit coupling", "program": "dft", "known_error": "In our tests on seven magnetic oxides of Ti or V, HSE06's gap was 0.9 to 2.2 eV wider than the measured one."}, "notes": ["Excitations within a partly filled d shell can absorb light far below this gap.", "Coordinates of k are in the reciprocal axes of the conventional cell.", "The remaining notes are on the crystal's structure and ground state.", "r²SCAN+rVV10 can choose the wrong magnetic order, or give one to a crystal that really has none."], "values": {"band_gap_eV": 4.0, "gap_type": "direct", "valence_top_at": "zone-boundary point k = (0, 0, 0.5)", "conduction_bottom_at": "zone-boundary point k = (0, 0, 0.5)", "least_direct_gap_eV": 4.0, "sizes_of_the_largest_moments_within_atomic_spheres_μB": {"V": 0.71, "O": 0.12}}, "structure": {"cell": {"a": 6.119, "b": 8.553, "c": 12.003, "alpha": 76.92, "beta": 75.5, "gamma": 82.09}, "sites": [["N", "2i", 0.0301, 0.116, 0.0658], ["N", "2i", 0.0684, 0.45, 0.2986], ["H", "2i", 0.0655, 0.4906, 0.3732], ["H", "2i", 0.0971, 0.546, 0.7102], ["H", "2i", 0.0786, 0.9063, 0.7516], ["H", "2i", 0.0646, 0.8728, 0.1481], ["H", "2i", 0.0944, 0.2045, 0.3781], ["H", "2i", 0.1245, 0.7107, 0.8358], ["H", "2i", 0.1161, 0.2017, -0.0044], ["H", "2i", 0.1599, 0.5274, 0.2284], ["H", "2i", 0.2923, 0.3199, 0.1149], ["H", "2i", 0.2816, 0.7753, 0.9699], ["H", "2i", 0.2867, 0.9767, 0.8846], ["H", "2i", 0.3229, 0.9607, 0.0912], ["H", "2i", 0.3393, 0.1219, 0.1945], ["H", "2i", 0.3547, 0.2955, 0.318], ["V", "2i", 0.3625, 0.8089, 0.3873], ["C", "2i", 0.0031, 0.8161, 0.8257], ["C", "2i", 0.159, 0.9542, 0.0732], ["C", "2i", 0.1893, 0.2854, 0.3035], ["C", "2i", 0.1926, 0.8953, 0.9599], ["C", "2i", 0.2181, 0.228, 0.1894], ["C", "2i", 0.3849, 0.4757, 0.5005], ["C", "2i", 0.4263, 0.9599, 0.558], ["O", "2i", 0.1298, 0.8888, 0.3556], ["O", "2i", 0.1858, 0.3624, 0.9054], ["O", "2i", 0.2515, 0.5871, 0.4569], ["O", "2i", 0.3053, 0.856, 0.5535], ["O", "2i", 0.3423, 0.3344, 0.5441], ["O", "2i", 0.3796, 0.5252, 0.7265], ["O", "2i", 0.4107, 0.6098, 0.1259], ["O", "2i", 0.4408, 0.0046, 0.6486], ["O", "2i", 0.455, 0.2322, 0.7651], ["S", "2i", 0.4038, 0.3823, 0.8191]], "relaxed_in": "r²SCAN+rVV10", "starting_structure": "a measured one from the Crystallography Open Database"}, "ground_state": {"method": "r²SCAN+rVV10", "program": "dft", "energy_above_hull_meV_per_atom": 130, "band_gap_eV": 1.97, "magnetic_order": "antiferromagnetic"}, "notes_on_the_results": {"notes": ["The valence bands are as high at the zone-boundary point k = (0.5, 0.5, 0), to within 0.01 eV."]}, "run_times": {"this_property": ["HSE06 single point with band energies (68 atoms, 18 k-points, bands at 7 k-points, spin-polarised): 2.6 min on 32 vCPUs (AMD EPYC)."]}}